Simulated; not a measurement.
{"formula": "Tm2Pd2In", "space_group": "P4/mbm", "property": "Bader charges", "method": {"name": "r²SCAN, with Bader's analysis of the density", "program": "our DFT code", "known_error": "In our tests on ten compounds of lanthanides with 4f in the core, our DFT code's charge on the lanthanide was 0.03 to 0.08 e higher than VASP's, and no other element's differed by more."}, "notes": ["A Bader charge is not an oxidation state: in a salt it's usually smaller, and in an alloy it also counts how the atoms share the space.", "Our own script averages the atoms' charges, and gives any maximum of the density on a bond between two like atoms of a non-metal or metalloid to those atoms.", "Electrons between the atoms, as in an electride, count as an atom's unless the density has a maximum there.", "The remaining notes are on the crystal's structure and ground state.", "Tm is calculated as trivalent, with its 4f electrons held in the core, so their moment and levels are left out. Its PAW file is pslibrary's, regenerated with an added f projector that was set by agreement with VASP."], "caution": "The crystal's structure or ground state is in some doubt; see the notes after the results.", "values": {"mean_charges_e": {"Tm": 1.6, "Pd": -1.37, "In": -0.46}, "mean_basin_volumes_Å3": {"Tm": 15.5, "Pd": 23.8, "In": 26.3}}, "structure": {"cell": {"a": 7.638, "c": 3.597}, "sites": [["Tm", "4g", 0.1727, 0.6727, 0], ["Pd", "4h", 0.3715, 0.8715, 0.5], ["In", "2b", 0, 0, 0.5]], "relaxed_in": "r²SCAN", "starting_structure": "a calculated one from the Materials Project"}, "ground_state": {"method": "r²SCAN", "program": "our DFT code", "energy_above_hull_meV_per_atom": 0, "magnetic_order_without_4f_moments": "none"}, "notes_on_the_results": {"notes": ["The remaining notes are on the crystal's structure and ground state.", "Learned potentials relaxed some other structures of this formula and put them higher, and DFT didn't calculate them, so one may still be lower."]}, "run_times": {"this_property": ["Our DFT code, r²SCAN single point with Bader charges (10 atoms, 448 k-points): 31 s on 4 vCPUs (AMD EPYC)."]}}